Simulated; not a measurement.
{"formula": "SrI2·H2O", "space_group": "Pnma", "property": "relaxed structure and formation energy", "method": {"name": "r²SCAN", "program": "dft", "known_error": "On layered and molecular crystals in our tests, it missed measured formation enthalpies by 0.09 eV per atom on average, and without dispersion forces made volumes 4% too large. Its competing phases and elements may have used one too. Put on one zero, their energies agreed within 0.13 meV per atom in nine of ten, but about one magnetic run in fifty ended in another state."}, "notes": ["The values with spin–orbit coupling rest on a further run, with no atom moved. All the others leave it out.", "The hull is built from a list of measured and predicted phases of these elements, in the same method. Most of those were relaxed by a learned potential and then loosely by DFT, which in a few left the potential's cell as it was.", "The formation energy leaves out zero-point energy, which matters with so much hydrogen.", "A label such as H1 counts that element's sites, in the structure's order.", "Our list of phases has no other structure of this formula, so none was compared.", "The gap in r²SCAN is typically 20 to 30% too narrow, by our tests.", "With spin–orbit coupling a gap in r²SCAN is usually too narrow, so it needn't be nearer the real one than the gap without."], "values": {"formation_energy_eV_per_atom": -1.541, "energy_above_hull_meV_per_atom": 0, "cohesive_energy_eV_per_atom": 3.51, "band_gap_eV": 4.44, "gap_is_direct": true, "least_direct_gap_eV": 4.44, "density_g_per_cm3": 4.18, "volume_Å3_per_atom": 23.79, "magnetic_order": "none", "formation_energy_with_spin_orbit_eV_per_atom": -1.531, "band_gap_with_spin_orbit_eV": 4.18, "least_direct_gap_with_spin_orbit_eV": 4.18, "dimensions_of_bonding": 2, "is_polar": false, "nearest_neighbours_Å": {"O–H": 0.97, "Sr–O": 2.68, "H–I": 2.92}, "neighbours": {"Sr": "2 O at 2.68 Å (114° apart) and 6 I at 3.40 to 3.52 Å", "O": "2 H at 0.97 Å (105° apart) and 2 Sr at 2.68 Å (Sr–O–Sr 114°)", "H1": "1 O at 0.97 Å, facing 2 I at 2.95 Å (O–H···I 121°)", "H2": "1 O at 0.97 Å, facing 2 I at 2.92 Å (O–H···I 125°)", "I1": "2 H at 2.92 Å (bonded to other atoms) and 3 Sr (2 at 3.42 and 1 at 3.52 Å)", "I2": "2 H at 2.95 Å (bonded to other atoms) and 3 Sr (2 at 3.40 and 1 at 3.46 Å)"}, "lowest_mixture_of_other_formulas": [{"formula": "SrI2·2H2O", "space_group": "C2/c", "share_of_atoms": 0.75, "formation_energy_eV_per_atom": -1.379, "structure_is_by_analogy": true}, {"formula": "SrI2", "space_group": "Pnma", "share_of_atoms": 0.25, "formation_energy_eV_per_atom": -1.956, "structure_is_from": "the Materials Project"}], "energy_above_that_mixture_meV_per_atom": -17}, "measured": ["Measured: formation enthalpy -212.2 kcal/mol for SrI2(H2O)1 (single crystal, 298 K)."], "structure": {"cell": {"a": 13.261, "b": 4.487, "c": 9.598}, "sites": [["Sr", "4c", 0.2171, 0.25, 0.1235], ["O", "4c", 0.1721, 0.25, 0.6223], ["H", "4c", 0.1244, 0.25, 0.6993], ["H", "4c", 0.1301, 0.25, 0.5391], ["I", "4c", 0.3917, 0.25, 0.847], ["I", "4c", 0.3851, 0.25, 0.3987]], "relaxed_in": "r²SCAN", "before_relaxation": {"source": "a calculated one from the Materials Project", "space_group": "Pnma", "cell": {"a": 12.69, "b": 4.556, "c": 9.818}, "sites": [["Sr", "4c", 0.1981, 0.25, 0.1222], ["O", "4c", 0.1842, 0.25, 0.62], ["H", "4c", 0.1246, 0.25, 0.6846], ["H", "4c", 0.1506, 0.25, 0.5296], ["I", "4c", 0.3919, 0.25, 0.8566], ["I", "4c", 0.397, 0.25, 0.3897]]}}, "notes_on_the_results": {"notes": ["DFT reaches this structure both by itself and after a learned potential has taken the relaxation's first steps. No distortion of lower symmetry was looked for, except any that an order of spins or orbitals brings, so the crystal may be unstable against one.", "Through its 2 O and 6 I, Sr shares faces with 2 Sr, and edges with 4 Sr.", "The strongest bonds, judged by their lengths, form layers, and the shortest contact between those is H–I at 3.12 Å. Between atoms other than H it is O–I at 3.73 Å.", "The formation energy is relative to fcc Sr (ferromagnetic in r²SCAN, unlike the real metal; the moments lower that metal by about 8 meV per Sr atom), O₂ molecules, H₂ molecules and solid I₂.", "No moments survive from a start with parallel spins.", "The band gap is direct, at Γ."]}, "run_times": {"relaxation_and_ground_state": ["r²SCAN single point, 3 runs (24 atoms): from 13 s (12 k-points) to 25 s (20 k-points, spin-polarised) on 4 vCPUs (AMD EPYC), summing to 59 s.", "r²SCAN relaxation, 4 runs (24 atoms): from 13 s (16 k-points, 5 steps) to 22 s (16 k-points, 9 steps) on 16 vCPUs (AMD EPYC), summing to 67 s.", "r²SCAN relaxation (24 atoms, 12 k-points, 6 steps): 23 s on 4 vCPUs (AMD EPYC).", "r²SCAN single point with band energies (24 atoms, 16 k-points, bands at 54 k-points): 17 s on 16 vCPUs (AMD EPYC).", "r²SCAN single point with band energies (24 atoms, 16 k-points, bands at 5 k-points): 13 s on 4 vCPUs (AMD EPYC).", "r²SCAN+SOC single point with band energies, 3 runs (24 atoms, 12 k-points): from 26 s to 27 s (both of those: bands at 11 k-points) on 16 vCPUs (AMD EPYC), summing to 79 s.", "Together these used 50 vCPU-minutes."]}}